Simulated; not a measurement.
{"material": "amorphous Hf₀.₇La₀.₃O₁.₅₉N₀.₁₈ on 4H-SiC", "family": "amorphous insulators on GaN and silicon carbide", "design": {"channel": "4H-SiC", "host": "Hf", "guest": "La", "share": 0.3, "nitrogen": 0.1}, "what": "one periodic stack of amorphous Hf₀.₇La₀.₃O₁.₅₉N₀.₁₈ and 4H-SiC(0001), with two interfaces", "formula": "Hf23La10C120H24N6O64Si120", "method": "Quenched from the melt with the learned potential PET-MAD, and partly relaxed in r²SCAN with the channel's inner planes held. The barriers use this stack's line-up, HSE06 edges for the channel, and dielectric-dependent PBE0 edges for the vibrating glass. The channel is two mirrored halves, whose backs are capped with hydrogen and face each other across a gap.", "check_against_measurements": {"summary": "Barriers for holes were compared with 18 photoemission values from three groups, mostly of simple oxides on GaN. A change of insulator within one group's values was 0.63 eV off, against 1.03 eV for predicting no change, but among the metal oxides alone it was hardly better than predicting no change. Barriers for electrons failed the same check (1.6 eV off, no better than no change), and oxynitrides, the interface's own dipole and the other properties are unchecked.", "properties": {"barrier for holes": {"bar": "missed, with an error in a change of 0.63 eV, where 0.5 was allowed and predicting no change gives 1.03", "least_change_taken_as_resolved": "0.65 eV"}}, "failed": {"barrier for electrons": "an error in a change of 1.63 eV, against a bar of 0.50 and 1.60 for predicting no change"}}, "known_limit": "Against 12 measured cases on GaN and SiC, ten of this method's conduction edges were within about 0.8 eV, as often high as low. MgO's was about 3 eV too low, and that of an oxide of Al and Ti 1.5 eV too high. So a change in the barrier for electrons between insulators was no better than predicting none.", "caveats": ["By our own rule, a cell is partly crystallised if its cations' strongest Bragg peak is over half a perfect crystal's. Glassy ones have 0.15 to 0.4 of it, and some lie between.", "The hybrid's gaps of these glasses can miss those of real films by about 2 eV either way. Silica's is 9.9 eV against a measured 8.9 (Afanas'ev and Stesmans, 2000), and MgO's barriers on GaN are 2.3 eV for holes and 0.1 for electrons, against a measured 1.2 and 2.8 (Supardan and colleagues, 2019)."], "against_photoemission": "This very pair wasn't compared. In the check's HfO₂ on 4H-SiC, the insulator's conduction edge over the channel's valence edge is 0.23 eV above one group's measured value, and the barrier for holes is 0.57 eV above one group's measured value. Nitrogen moves the valence edge, and this design may miss by another amount.", "quench_ps": 13.8, "partly_crystallised": false, "strongest_bragg_peak_of_the_cations": 0.206, "barriers_ev": {"electrons": 0.847, "holes": 1.11}, "r2scan_gap_at_one_k_point_ev": 1.63, "largest_force_left_ev_angstrom": 0.146, "structure_from_learned_potential": {"lattice_angstrom": [[9.228, 5.328, 0.0], [-9.228, 5.328, 0.0], [0.0, 0.0, 44.258]], "sites_fractional": [["Si", 0.0053, 0.5028, 0.6215], ["Si", 0.1663, 0.8403, 0.6191], ["Si", 0.9925, 0.9947, 0.6204], ["Si", 0.1647, 0.3281, 0.6214], ["Si", 0.3305, 0.6639, 0.6177], ["Si", 0.3432, 0.1704, 0.6188], ["Si", 0.4971, 0.5003, 0.6187], ["Si", 0.6626, 0.8312, 0.6199], ["Si", 0.4959, 0.9968, 0.6196], ["Si", 0.6672, 0.3331, 0.615], ["Si", 0.8297, 0.6656, 0.6204], ["Si", 0.8286, 0.1661, 0.6229], ["C", 0.1663, 0.6703, 0.6052], ["C", 0.3346, 0.0015, 0.6042], ["C", 0.1663, 0.1618, 0.6067], ["C", 0.3293, 0.4958, 0.6047], ["C", 0.4985, 0.8316, 0.6048], ["C", 0.5024, 0.3381, 0.6034], ["C", 0.665, 0.6667, 0.6051], ["C", 0.8293, 0.9997, 0.6062], ["C", 0.664, 0.1638, 0.6051], ["C", 0.8372, 0.5025, 0.6058], ["C", 0.9954, 0.8313, 0.6052], ["C", 0.9985, 0.3319, 0.6068], ["Si", 0.1662, 0.6671, 0.5626], ["Si", 0.3335, 0.0001, 0.5622], ["Si", 0.1661, 0.1654, 0.5632], ["Si", 0.3321, 0.4987, 0.5623], ["Si", 0.5, 0.8331, 0.5623], ["Si", 0.5004, 0.3341, 0.5615], ["Si", 0.6665, 0.6671, 0.5625], ["Si", 0.8327, 0.0003, 0.5631], ["Si", 0.6665, 0.1661, 0.5624], ["Si", 0.8342, 0.5004, 0.5626], ["Si", 0.9989, 0.8329, 0.5626], ["Si", 0.9997, 0.3329, 0.5636], ["C", 0.1667, 0.5, 0.5482], ["C", 0.3333, 0.8333, 0.5482], ["C", 0.1667, 1.0, 0.5482], ["C", 0.3333, 0.3333, 0.5482], ["C", 0.5, 0.6667, 0.5482], ["C", 0.5, 0.1667, 0.5482], ["C", 0.6667, 0.5, 0.5482], ["C", 0.8333, 0.8333, 0.5482], ["C", 0.6667, 1.0, 0.5482], ["C", 0.8333, 0.3333, 0.5482], ["C", 0.0, 0.6667, 0.5482], ["C", 0.0, 0.1667, 0.5482], ["Si", 0.1667, 0.5, 0.5054], ["Si", 0.3333, 0.8333, 0.5054], ["Si", 0.1667, 1.0, 0.5054], ["Si", 0.3333, 0.3333, 0.5054], ["Si", 0.5, 0.6667, 0.5054], ["Si", 0.5, 0.1667, 0.5054], ["Si", 0.6667, 0.5, 0.5054], ["Si", 0.8333, 0.8333, 0.5054], ["Si", 0.6667, 1.0, 0.5054], ["Si", 0.8333, 0.3333, 0.5054], ["Si", 0.0, 0.6667, 0.5054], ["Si", 0.0, 0.1667, 0.5054], ["C", 0.1667, 0.6667, 0.4912], ["C", 0.3333, 0.0, 0.4912], ["C", 0.1667, 0.1667, 0.4912], ["C", 0.3333, 0.5, 0.4912], ["C", 0.5, 0.8333, 0.4912], ["C", 0.5, 0.3333, 0.4912], ["C", 0.6667, 0.6667, 0.4912], ["C", 0.8333, 0.0, 0.4912], ["C", 0.6667, 0.1667, 0.4912], ["C", 0.8333, 0.5, 0.4912], ["C", 0.0, 0.8333, 0.4912], ["C", 0.0, 0.3333, 0.4912], ["Si", 0.1667, 0.6667, 0.4485], ["Si", 0.3333, 0.0, 0.4485], ["Si", 0.1667, 0.1667, 0.4485], ["Si", 0.3333, 0.5, 0.4485], ["Si", 0.5, 0.8333, 0.4485], ["Si", 0.5, 0.3333, 0.4485], ["Si", 0.6667, 0.6667, 0.4485], ["Si", 0.8333, 0.0, 0.4485], ["Si", 0.6667, 0.1667, 0.4485], ["Si", 0.8333, 0.5, 0.4485], ["Si", 0.0, 0.8333, 0.4485], ["Si", 0.0, 0.3333, 0.4485], ["C", 1.0, 0.5, 0.4344], ["C", 0.1667, 0.8333, 0.4344], ["C", 0.0, 0.0, 0.4344], ["C", 0.1667, 0.3333, 0.4344], ["C", 0.3333, 0.6667, 0.4344], ["C", 0.3333, 0.1667, 0.4344], ["C", 0.5, 0.5, 0.4344], ["C", 0.6667, 0.8333, 0.4344], ["C", 0.5, 1.0, 0.4344], ["C", 0.6667, 0.3333, 0.4344], ["C", 0.8333, 0.6667, 0.4344], ["C", 0.8333, 0.1667, 0.4344], ["Si", 1.0, 0.5, 0.3916], ["Si", 0.1667, 0.8333, 0.3916], ["Si", 0.0, 0.0, 0.3916], ["Si", 0.1667, 0.3333, 0.3916], ["Si", 0.3333, 0.6667, 0.3916], ["Si", 0.3333, 0.1667, 0.3916], ["Si", 0.5, 0.5, 0.3916], ["Si", 0.6667, 0.8333, 0.3916], ["Si", 0.5, 1.0, 0.3916], ["Si", 0.6667, 0.3333, 0.3916], ["Si", 0.8333, 0.6667, 0.3916], ["Si", 0.8333, 0.1667, 0.3916], ["C", 0.1667, 0.6667, 0.3774], ["C", 0.3333, 0.0, 0.3774], ["C", 0.1667, 0.1667, 0.3774], ["C", 0.3333, 0.5, 0.3774], ["C", 0.5, 0.8333, 0.3774], ["C", 0.5, 0.3333, 0.3774], ["C", 0.6667, 0.6667, 0.3774], ["C", 0.8333, 0.0, 0.3774], ["C", 0.6667, 0.1667, 0.3774], ["C", 0.8333, 0.5, 0.3774], ["C", 0.0, 0.8333, 0.3774], ["C", 0.0, 0.3333, 0.3774], ["H", 0.1667, 0.6667, 0.3532], ["H", 0.3333, 0.0, 0.3532], ["H", 0.1667, 0.1667, 0.3532], ["H", 0.3333, 0.5, 0.3532], ["H", 0.5, 0.8333, 0.3532], ["H", 0.5, 0.3333, 0.3532], ["H", 0.6667, 0.6667, 0.3532], ["H", 0.8333, 0.0, 0.3532], ["H", 0.6667, 0.1667, 0.3532], ["H", 0.8333, 0.5, 0.3532], ["H", 0.0, 0.8333, 0.3532], ["H", 0.0, 0.3333, 0.3532], ["Si", 0.0032, 0.5052, 0.0009], ["Si", 0.1637, 0.8369, 0.9995], ["Si", 0.9974, 0.0081, 0.0004], ["Si", 0.1673, 0.3388, 0.0003], ["Si", 0.3393, 0.6739, 0.0008], ["Si", 0.3301, 0.1681, 0.9987], ["Si", 0.5006, 0.5005, 0.9978], ["Si", 0.6691, 0.8372, 0.9993], ["Si", 0.5021, 0.0027, 1.0], ["Si", 0.6656, 0.3335, 0.0009], ["Si", 0.828, 0.6646, 0.9992], ["Si", 0.8301, 0.1721, 0.0023], ["C", 0.1691, 0.6724, 0.014], ["C", 0.3326, 0.0017, 0.013], ["C", 0.1666, 0.1712, 0.0142], ["C", 0.3355, 0.5033, 0.0134], ["C", 0.5035, 0.8382, 0.0145], ["C", 0.4982, 0.334, 0.0134], ["C", 0.665, 0.6672, 0.0134], ["C", 0.8322, 0.0048, 0.0147], ["C", 0.664, 0.1689, 0.0156], ["C", 0.8338, 0.5017, 0.014], ["C", 0.9956, 0.8358, 0.013], ["C", 0.0009, 0.3378, 0.0146], ["Si", 0.1673, 0.668, 0.0569], ["Si", 0.3332, 0.0002, 0.0564], ["Si", 0.1669, 0.1676, 0.0569], ["Si", 0.3342, 0.5004, 0.0566], ["Si", 0.5008, 0.8342, 0.057], ["Si", 0.4992, 0.3333, 0.0565], ["Si", 0.6662, 0.6664, 0.0564], ["Si", 0.833, 0.0004, 0.0571], ["Si", 0.6658, 0.1668, 0.0576], ["Si", 0.8334, 0.5003, 0.057], ["Si", 0.9989, 0.8335, 0.0565], ["Si", 0.0004, 0.3342, 0.0573], ["C", 0.1667, 0.5, 0.071], ["C", 0.3333, 0.8333, 0.071], ["C", 0.1667, 1.0, 0.071], ["C", 0.3333, 0.3333, 0.071], ["C", 0.5, 0.6667, 0.071], ["C", 0.5, 0.1667, 0.071], ["C", 0.6667, 0.5, 0.071], ["C", 0.8333, 0.8333, 0.071], ["C", 0.6667, 1.0, 0.071], ["C", 0.8333, 0.3333, 0.071], ["C", 0.0, 0.6667, 0.071], ["C", 0.0, 0.1667, 0.071], ["Si", 0.1667, 0.5, 0.1138], ["Si", 0.3333, 0.8333, 0.1138], ["Si", 0.1667, 1.0, 0.1138], ["Si", 0.3333, 0.3333, 0.1138], ["Si", 0.5, 0.6667, 0.1138], ["Si", 0.5, 0.1667, 0.1138], ["Si", 0.6667, 0.5, 0.1138], ["Si", 0.8333, 0.8333, 0.1138], ["Si", 0.6667, 1.0, 0.1138], ["Si", 0.8333, 0.3333, 0.1138], ["Si", 0.0, 0.6667, 0.1138], ["Si", 0.0, 0.1667, 0.1138], ["C", 0.1667, 0.6667, 0.128], ["C", 0.3333, 0.0, 0.128], ["C", 0.1667, 0.1667, 0.128], ["C", 0.3333, 0.5, 0.128], ["C", 0.5, 0.8333, 0.128], ["C", 0.5, 0.3333, 0.128], ["C", 0.6667, 0.6667, 0.128], ["C", 0.8333, 0.0, 0.128], ["C", 0.6667, 0.1667, 0.128], ["C", 0.8333, 0.5, 0.128], ["C", 0.0, 0.8333, 0.128], ["C", 0.0, 0.3333, 0.128], ["Si", 0.1667, 0.6667, 0.1707], ["Si", 0.3333, 0.0, 0.1707], ["Si", 0.1667, 0.1667, 0.1707], ["Si", 0.3333, 0.5, 0.1707], ["Si", 0.5, 0.8333, 0.1707], ["Si", 0.5, 0.3333, 0.1707], ["Si", 0.6667, 0.6667, 0.1707], ["Si", 0.8333, 0.0, 0.1707], ["Si", 0.6667, 0.1667, 0.1707], ["Si", 0.8333, 0.5, 0.1707], ["Si", 0.0, 0.8333, 0.1707], ["Si", 0.0, 0.3333, 0.1707], ["C", 1.0, 0.5, 0.1848], ["C", 0.1667, 0.8333, 0.1848], ["C", 0.0, 0.0, 0.1848], ["C", 0.1667, 0.3333, 0.1848], ["C", 0.3333, 0.6667, 0.1848], ["C", 0.3333, 0.1667, 0.1848], ["C", 0.5, 0.5, 0.1848], ["C", 0.6667, 0.8333, 0.1848], ["C", 0.5, 1.0, 0.1848], ["C", 0.6667, 0.3333, 0.1848], ["C", 0.8333, 0.6667, 0.1848], ["C", 0.8333, 0.1667, 0.1848], ["Si", 1.0, 0.5, 0.2276], ["Si", 0.1667, 0.8333, 0.2276], ["Si", 0.0, 0.0, 0.2276], ["Si", 0.1667, 0.3333, 0.2276], ["Si", 0.3333, 0.6667, 0.2276], ["Si", 0.3333, 0.1667, 0.2276], ["Si", 0.5, 0.5, 0.2276], ["Si", 0.6667, 0.8333, 0.2276], ["Si", 0.5, 1.0, 0.2276], ["Si", 0.6667, 0.3333, 0.2276], ["Si", 0.8333, 0.6667, 0.2276], ["Si", 0.8333, 0.1667, 0.2276], ["C", 0.1667, 0.6667, 0.2418], ["C", 0.3333, 0.0, 0.2418], ["C", 0.1667, 0.1667, 0.2418], ["C", 0.3333, 0.5, 0.2418], ["C", 0.5, 0.8333, 0.2418], ["C", 0.5, 0.3333, 0.2418], ["C", 0.6667, 0.6667, 0.2418], ["C", 0.8333, 0.0, 0.2418], ["C", 0.6667, 0.1667, 0.2418], ["C", 0.8333, 0.5, 0.2418], ["C", 0.0, 0.8333, 0.2418], ["C", 0.0, 0.3333, 0.2418], ["H", 0.1667, 0.6667, 0.266], ["H", 0.3333, 0.0, 0.266], ["H", 0.1667, 0.1667, 0.266], ["H", 0.3333, 0.5, 0.266], ["H", 0.5, 0.8333, 0.266], ["H", 0.5, 0.3333, 0.266], ["H", 0.6667, 0.6667, 0.266], ["H", 0.8333, 0.0, 0.266], ["H", 0.6667, 0.1667, 0.266], ["H", 0.8333, 0.5, 0.266], ["H", 0.0, 0.8333, 0.266], ["H", 0.0, 0.3333, 0.266], ["Hf", 0.8236, 0.8186, 0.6884], ["O", 0.4564, 0.6866, 0.7674], ["O", 0.3841, 0.193, 0.6545], ["O", 0.1709, 0.8658, 0.6554], ["O", 0.6788, 0.8421, 0.963], ["N", 0.4948, 0.1062, 0.7897], ["O", 0.3293, 0.6545, 0.6544], ["La", 0.2059, 0.5661, 0.8588], ["O", 0.3509, 0.5806, 0.9049], ["O", 0.0201, 0.5155, 0.658], ["O", 0.0768, 0.3671, 0.9098], ["O", 0.0252, 0.6549, 0.8508], ["La", 0.711, 0.9071, 0.7725], ["O", 0.4651, 0.8074, 0.7032], ["Hf", 0.2992, 0.0302, 0.8081], ["O", 0.9498, 0.948, 0.7664], ["Hf", 0.1314, 0.8558, 0.8733], ["O", 0.809, 0.0969, 0.8079], ["O", 0.522, 0.0028, 0.9014], ["O", 0.6466, 0.2598, 0.8514], ["Hf", 0.9783, 0.6497, 0.9331], ["O", 0.8165, 0.6382, 0.9615], ["O", 0.8798, 0.6636, 0.7702], ["La", 0.3097, 0.3261, 0.8983], ["O", 0.575, 0.5334, 0.8948], ["O", 0.2788, 0.3833, 0.7682], ["Hf", 0.9721, 0.1883, 0.9343], ["N", 0.8272, 0.4895, 0.9079], ["O", 0.6495, 0.3636, 0.7598], ["Hf", 0.9113, 0.7302, 0.8155], ["O", 0.5196, 0.0108, 0.9629], ["Hf", 0.4587, 0.1333, 0.7435], ["O", 0.4277, 0.5731, 0.8392], ["La", 0.8926, 0.039, 0.8555], ["O", 0.636, 0.6322, 0.7062], ["O", 0.7631, 0.9378, 0.7142], ["Hf", 0.6387, 0.0019, 0.6878], ["O", 0.4426, 0.2832, 0.7173], ["Hf", 0.6428, 0.4642, 0.9302], ["O", 0.8327, 0.4007, 0.8005], ["La", 0.6423, 0.4013, 0.6819], ["O", 0.0, 0.8213, 0.9101], ["La", 0.5232, 0.4948, 0.7512], ["O", 0.0637, 0.1085, 0.9077], ["Hf", 0.611, 0.3173, 0.8074], ["O", 0.2069, 0.3371, 0.8579], ["O", 0.1825, 0.4973, 0.8066], ["La", 0.5599, 0.8063, 0.9201], ["O", 0.3502, 0.681, 0.9639], ["O", 0.3687, 0.2097, 0.8349], ["Hf", 0.1075, 0.161, 0.7621], ["O", 0.0893, 0.2085, 0.8071], ["O", 0.1156, 0.6557, 0.7467], ["Hf", 0.2452, 0.5607, 0.7607], ["O", 0.8229, 0.1856, 0.9654], ["O", 0.7584, 0.7967, 0.8171], ["O", 0.1263, 0.8292, 0.7975], ["O", 0.6659, 0.327, 0.9636], ["Hf", 0.6491, 0.1599, 0.9337], ["Hf", 0.4592, 0.1072, 0.8747], ["Hf", 0.4537, 0.6312, 0.686], ["O", 0.9929, 0.8368, 0.7113], ["O", 0.5444, 0.2607, 0.9114], ["O", 0.2844, 0.5276, 0.7155], ["O", 0.6994, 0.8327, 0.8761], ["O", 0.1634, 0.3139, 0.6579], ["O", 0.4916, 0.9862, 0.656], ["Hf", 0.6277, 0.647, 0.8528], ["O", 0.2817, 0.9501, 0.7238], ["Hf", 0.8819, 0.4815, 0.7545], ["Hf", 0.9609, 0.3104, 0.8061], ["N", 0.269, 0.0501, 0.8965], ["O", 0.814, 0.658, 0.6573], ["Hf", 0.0863, 0.8562, 0.7528], ["O", 0.3093, 0.1556, 0.9619], ["O", 0.5101, 0.4325, 0.8008], ["O", 0.1543, 0.6747, 0.9084], ["O", 0.9594, 0.3625, 0.8503], ["Hf", 0.835, 0.4534, 0.8627], ["Hf", 0.3061, 0.3729, 0.8168], ["O", 0.1582, 0.349, 0.9628], ["O", 0.6086, 0.1204, 0.7188], ["Hf", 0.1979, 0.5408, 0.9351], ["La", 0.1999, 0.0994, 0.6878], ["O", 0.8451, 0.4465, 0.7115], ["O", 0.9989, 0.3674, 0.7595], ["N", 0.808, 0.1589, 0.661], ["O", 0.3216, 0.927, 0.8482], ["O", 0.9999, 0.0312, 0.9633], ["O", 0.5092, 0.4925, 0.9608], ["O", 0.0846, 0.1857, 0.719], ["O", 0.7924, 0.1184, 0.9103], ["La", 0.2138, 0.7432, 0.6913], ["La", 0.9996, 0.3264, 0.6925], ["O", 0.0238, 0.9128, 0.8455], ["O", 0.9719, 0.9748, 0.6576], ["O", 0.1438, 0.8372, 0.9621], ["O", 0.4948, 0.5001, 0.6556], ["O", 0.0211, 0.522, 0.9633], ["Hf", 0.1499, 0.0062, 0.9347], ["N", 0.7474, 0.5545, 0.8386], ["O", 0.653, 0.8199, 0.6577], ["N", 0.2431, 0.0854, 0.7664]]}, "structure_after_r2scan": {"lattice_angstrom": [[9.228, 5.328, 0.0], [-9.228, 5.328, 0.0], [0.0, 0.0, 44.258]], "sites_fractional": [["Si", 0.0075, 0.5009, 0.6219], ["Si", 0.1668, 0.8384, 0.6193], ["Si", 0.9935, 0.9936, 0.6206], ["Si", 0.1655, 0.3268, 0.6214], ["Si", 0.3314, 0.6626, 0.6179], ["Si", 0.3434, 0.1681, 0.6188], ["Si", 0.4979, 0.501, 0.6186], ["Si", 0.6636, 0.8303, 0.6199], ["Si", 0.4946, 0.9935, 0.6197], ["Si", 0.6676, 0.33, 0.6095], ["Si", 0.8299, 0.6652, 0.6203], ["Si", 0.8303, 0.1658, 0.623], ["C", 0.1667, 0.6688, 0.6055], ["C", 0.3346, 0.9998, 0.6042], ["C", 0.1674, 0.161, 0.6068], ["C", 0.3297, 0.4947, 0.6047], ["C", 0.4991, 0.8303, 0.6048], ["C", 0.5031, 0.3372, 0.6035], ["C", 0.6657, 0.666, 0.6049], ["C", 0.8306, 0.9994, 0.6064], ["C", 0.6639, 0.1612, 0.605], ["C", 0.8366, 0.4996, 0.6066], ["C", 0.996, 0.8298, 0.6053], ["C", 0.9994, 0.3309, 0.6068], ["Si", 0.1668, 0.6669, 0.5628], ["Si", 0.333, 0.9992, 0.5623], ["Si", 0.166, 0.1647, 0.5634], ["Si", 0.3322, 0.4989, 0.5625], ["Si", 0.4997, 0.8326, 0.5625], ["Si", 0.4999, 0.3342, 0.5609], ["Si", 0.6666, 0.6675, 0.5625], ["Si", 0.8332, 0.0002, 0.5633], ["Si", 0.6661, 0.1648, 0.5616], ["Si", 0.8347, 0.5006, 0.5619], ["Si", 0.9989, 0.8331, 0.5628], ["Si", 0.0004, 0.3327, 0.5637], ["C", 0.1667, 0.5, 0.5482], ["C", 0.3333, 0.8333, 0.5482], ["C", 0.1667, 1.0, 0.5482], ["C", 0.3333, 0.3333, 0.5482], ["C", 0.5, 0.6667, 0.5482], ["C", 0.5, 0.1667, 0.5482], ["C", 0.6667, 0.5, 0.5482], ["C", 0.8333, 0.8333, 0.5482], ["C", 0.6667, 1.0, 0.5482], ["C", 0.8333, 0.3333, 0.5482], ["C", 0.0, 0.6667, 0.5482], ["C", 0.0, 0.1667, 0.5482], ["Si", 0.1667, 0.5, 0.5054], ["Si", 0.3333, 0.8333, 0.5054], ["Si", 0.1667, 1.0, 0.5054], ["Si", 0.3333, 0.3333, 0.5054], ["Si", 0.5, 0.6667, 0.5054], ["Si", 0.5, 0.1667, 0.5054], ["Si", 0.6667, 0.5, 0.5054], ["Si", 0.8333, 0.8333, 0.5054], ["Si", 0.6667, 1.0, 0.5054], ["Si", 0.8333, 0.3333, 0.5054], ["Si", 0.0, 0.6667, 0.5054], ["Si", 0.0, 0.1667, 0.5054], ["C", 0.1667, 0.6667, 0.4912], ["C", 0.3333, 0.0, 0.4912], ["C", 0.1667, 0.1667, 0.4912], ["C", 0.3333, 0.5, 0.4912], ["C", 0.5, 0.8333, 0.4912], ["C", 0.5, 0.3333, 0.4912], ["C", 0.6667, 0.6667, 0.4912], ["C", 0.8333, 0.0, 0.4912], ["C", 0.6667, 0.1667, 0.4912], ["C", 0.8333, 0.5, 0.4912], ["C", 0.0, 0.8333, 0.4912], ["C", 0.0, 0.3333, 0.4912], ["Si", 0.1667, 0.6667, 0.4485], ["Si", 0.3333, 0.0, 0.4485], ["Si", 0.1667, 0.1667, 0.4485], ["Si", 0.3333, 0.5, 0.4485], ["Si", 0.5, 0.8333, 0.4485], ["Si", 0.5, 0.3333, 0.4485], ["Si", 0.6667, 0.6667, 0.4485], ["Si", 0.8333, 0.0, 0.4485], ["Si", 0.6667, 0.1667, 0.4485], ["Si", 0.8333, 0.5, 0.4485], ["Si", 0.0, 0.8333, 0.4485], ["Si", 0.0, 0.3333, 0.4485], ["C", 1.0, 0.5, 0.4344], ["C", 0.1667, 0.8333, 0.4344], ["C", 0.0, 0.0, 0.4344], ["C", 0.1667, 0.3333, 0.4344], ["C", 0.3333, 0.6667, 0.4344], ["C", 0.3333, 0.1667, 0.4344], ["C", 0.5, 0.5, 0.4344], ["C", 0.6667, 0.8333, 0.4344], ["C", 0.5, 1.0, 0.4344], ["C", 0.6667, 0.3333, 0.4344], ["C", 0.8333, 0.6667, 0.4344], ["C", 0.8333, 0.1667, 0.4344], ["Si", 1.0, 0.5, 0.3916], ["Si", 0.1667, 0.8333, 0.3916], ["Si", 0.0, 0.0, 0.3916], ["Si", 0.1667, 0.3333, 0.3916], ["Si", 0.3333, 0.6667, 0.3916], ["Si", 0.3333, 0.1667, 0.3916], ["Si", 0.5, 0.5, 0.3916], ["Si", 0.6667, 0.8333, 0.3916], ["Si", 0.5, 1.0, 0.3916], ["Si", 0.6667, 0.3333, 0.3916], ["Si", 0.8333, 0.6667, 0.3916], ["Si", 0.8333, 0.1667, 0.3916], ["C", 0.1667, 0.6667, 0.3774], ["C", 0.3333, 0.0, 0.3774], ["C", 0.1667, 0.1667, 0.3774], ["C", 0.3333, 0.5, 0.3774], ["C", 0.5, 0.8333, 0.3774], ["C", 0.5, 0.3333, 0.3774], ["C", 0.6667, 0.6667, 0.3774], ["C", 0.8333, 0.0, 0.3774], ["C", 0.6667, 0.1667, 0.3774], ["C", 0.8333, 0.5, 0.3774], ["C", 0.0, 0.8333, 0.3774], ["C", 0.0, 0.3333, 0.3774], ["H", 0.1667, 0.6667, 0.3532], ["H", 0.3333, 0.0, 0.3532], ["H", 0.1667, 0.1667, 0.3532], ["H", 0.3333, 0.5, 0.3532], ["H", 0.5, 0.8333, 0.3532], ["H", 0.5, 0.3333, 0.3532], ["H", 0.6667, 0.6667, 0.3532], ["H", 0.8333, 0.0, 0.3532], ["H", 0.6667, 0.1667, 0.3532], ["H", 0.8333, 0.5, 0.3532], ["H", 0.0, 0.8333, 0.3532], ["H", 0.0, 0.3333, 0.3532], ["Si", 0.0038, 0.5034, 0.0009], ["Si", 0.1647, 0.835, 0.9997], ["Si", 0.9981, 0.0059, 0.0003], ["Si", 0.1675, 0.3368, 0.0004], ["Si", 0.34, 0.672, 0.0007], ["Si", 0.3309, 0.1667, 0.9987], ["Si", 0.5017, 0.4992, 0.9978], ["Si", 0.6697, 0.8355, 0.9994], ["Si", 0.5021, 0.0005, 0.0003], ["Si", 0.6661, 0.3313, 0.0008], ["Si", 0.8286, 0.6629, 0.9992], ["Si", 0.8308, 0.1701, 0.0022], ["C", 0.1698, 0.6707, 0.0141], ["C", 0.3331, 0.0005, 0.0131], ["C", 0.1673, 0.1697, 0.0142], ["C", 0.3361, 0.5017, 0.0134], ["C", 0.5037, 0.8361, 0.0146], ["C", 0.499, 0.3327, 0.0133], ["C", 0.6658, 0.666, 0.0134], ["C", 0.8329, 0.0032, 0.0147], ["C", 0.6647, 0.1671, 0.0156], ["C", 0.8344, 0.5, 0.0139], ["C", 0.9963, 0.8342, 0.013], ["C", 0.0011, 0.336, 0.0147], ["Si", 0.1674, 0.6677, 0.0568], ["Si", 0.3333, 0.0, 0.0564], ["Si", 0.167, 0.1674, 0.0567], ["Si", 0.3343, 0.5, 0.0564], ["Si", 0.5008, 0.8339, 0.0569], ["Si", 0.4993, 0.333, 0.0563], ["Si", 0.6662, 0.6662, 0.0563], ["Si", 0.8331, 0.0002, 0.057], ["Si", 0.6658, 0.1665, 0.0575], ["Si", 0.8334, 0.4999, 0.0568], ["Si", 0.9987, 0.8333, 0.0564], ["Si", 0.0003, 0.3339, 0.0572], ["C", 0.1667, 0.5, 0.071], ["C", 0.3333, 0.8333, 0.071], ["C", 0.1667, 1.0, 0.071], ["C", 0.3333, 0.3333, 0.071], ["C", 0.5, 0.6667, 0.071], ["C", 0.5, 0.1667, 0.071], ["C", 0.6667, 0.5, 0.071], ["C", 0.8333, 0.8333, 0.071], ["C", 0.6667, 1.0, 0.071], ["C", 0.8333, 0.3333, 0.071], ["C", 0.0, 0.6667, 0.071], ["C", 0.0, 0.1667, 0.071], ["Si", 0.1667, 0.5, 0.1138], ["Si", 0.3333, 0.8333, 0.1138], ["Si", 0.1667, 1.0, 0.1138], ["Si", 0.3333, 0.3333, 0.1138], ["Si", 0.5, 0.6667, 0.1138], ["Si", 0.5, 0.1667, 0.1138], ["Si", 0.6667, 0.5, 0.1138], ["Si", 0.8333, 0.8333, 0.1138], ["Si", 0.6667, 1.0, 0.1138], ["Si", 0.8333, 0.3333, 0.1138], ["Si", 0.0, 0.6667, 0.1138], ["Si", 0.0, 0.1667, 0.1138], ["C", 0.1667, 0.6667, 0.128], ["C", 0.3333, 0.0, 0.128], ["C", 0.1667, 0.1667, 0.128], ["C", 0.3333, 0.5, 0.128], ["C", 0.5, 0.8333, 0.128], ["C", 0.5, 0.3333, 0.128], ["C", 0.6667, 0.6667, 0.128], ["C", 0.8333, 0.0, 0.128], ["C", 0.6667, 0.1667, 0.128], ["C", 0.8333, 0.5, 0.128], ["C", 0.0, 0.8333, 0.128], ["C", 0.0, 0.3333, 0.128], ["Si", 0.1667, 0.6667, 0.1707], ["Si", 0.3333, 0.0, 0.1707], ["Si", 0.1667, 0.1667, 0.1707], ["Si", 0.3333, 0.5, 0.1707], ["Si", 0.5, 0.8333, 0.1707], ["Si", 0.5, 0.3333, 0.1707], ["Si", 0.6667, 0.6667, 0.1707], ["Si", 0.8333, 0.0, 0.1707], ["Si", 0.6667, 0.1667, 0.1707], ["Si", 0.8333, 0.5, 0.1707], ["Si", 0.0, 0.8333, 0.1707], ["Si", 0.0, 0.3333, 0.1707], ["C", 1.0, 0.5, 0.1848], ["C", 0.1667, 0.8333, 0.1848], ["C", 0.0, 0.0, 0.1848], ["C", 0.1667, 0.3333, 0.1848], ["C", 0.3333, 0.6667, 0.1848], ["C", 0.3333, 0.1667, 0.1848], ["C", 0.5, 0.5, 0.1848], ["C", 0.6667, 0.8333, 0.1848], ["C", 0.5, 1.0, 0.1848], ["C", 0.6667, 0.3333, 0.1848], ["C", 0.8333, 0.6667, 0.1848], ["C", 0.8333, 0.1667, 0.1848], ["Si", 1.0, 0.5, 0.2276], ["Si", 0.1667, 0.8333, 0.2276], ["Si", 0.0, 0.0, 0.2276], ["Si", 0.1667, 0.3333, 0.2276], ["Si", 0.3333, 0.6667, 0.2276], ["Si", 0.3333, 0.1667, 0.2276], ["Si", 0.5, 0.5, 0.2276], ["Si", 0.6667, 0.8333, 0.2276], ["Si", 0.5, 1.0, 0.2276], ["Si", 0.6667, 0.3333, 0.2276], ["Si", 0.8333, 0.6667, 0.2276], ["Si", 0.8333, 0.1667, 0.2276], ["C", 0.1667, 0.6667, 0.2418], ["C", 0.3333, 0.0, 0.2418], ["C", 0.1667, 0.1667, 0.2418], ["C", 0.3333, 0.5, 0.2418], ["C", 0.5, 0.8333, 0.2418], ["C", 0.5, 0.3333, 0.2418], ["C", 0.6667, 0.6667, 0.2418], ["C", 0.8333, 0.0, 0.2418], ["C", 0.6667, 0.1667, 0.2418], ["C", 0.8333, 0.5, 0.2418], ["C", 0.0, 0.8333, 0.2418], ["C", 0.0, 0.3333, 0.2418], ["H", 0.1667, 0.6667, 0.266], ["H", 0.3333, 0.0, 0.266], ["H", 0.1667, 0.1667, 0.266], ["H", 0.3333, 0.5, 0.266], ["H", 0.5, 0.8333, 0.266], ["H", 0.5, 0.3333, 0.266], ["H", 0.6667, 0.6667, 0.266], ["H", 0.8333, 0.0, 0.266], ["H", 0.6667, 0.1667, 0.266], ["H", 0.8333, 0.5, 0.266], ["H", 0.0, 0.8333, 0.266], ["H", 0.0, 0.3333, 0.266], ["Hf", 0.8264, 0.8147, 0.6883], ["O", 0.4561, 0.6793, 0.7675], ["O", 0.3899, 0.1934, 0.6542], ["O", 0.1726, 0.8627, 0.6556], ["O", 0.6811, 0.8404, 0.9631], ["N", 0.4964, 0.1026, 0.7903], ["O", 0.3311, 0.6519, 0.6546], ["La", 0.2016, 0.5516, 0.8598], ["O", 0.3523, 0.5755, 0.9052], ["O", 0.0219, 0.5118, 0.6583], ["O", 0.0786, 0.3629, 0.9095], ["O", 0.0259, 0.6451, 0.8507], ["La", 0.7135, 0.8987, 0.7733], ["O", 0.4664, 0.8033, 0.703], ["Hf", 0.3015, 0.0235, 0.8086], ["O", 0.9531, 0.9411, 0.7662], ["Hf", 0.1347, 0.846, 0.8739], ["O", 0.8104, 0.0891, 0.8079], ["O", 0.5252, 0.9928, 0.9023], ["O", 0.6467, 0.252, 0.8519], ["Hf", 0.9802, 0.647, 0.9336], ["O", 0.8183, 0.6353, 0.9617], ["O", 0.8822, 0.6553, 0.7704], ["La", 0.3135, 0.3179, 0.898], ["O", 0.5759, 0.5268, 0.8948], ["O", 0.2807, 0.3769, 0.7681], ["Hf", 0.975, 0.184, 0.9344], ["N", 0.8297, 0.4872, 0.9083], ["O", 0.6487, 0.3564, 0.7603], ["Hf", 0.9151, 0.7198, 0.8158], ["O", 0.5184, 0.0065, 0.9633], ["Hf", 0.4626, 0.1291, 0.7441], ["O", 0.4267, 0.5631, 0.8401], ["La", 0.9028, 0.0352, 0.856], ["O", 0.6374, 0.6272, 0.7063], ["O", 0.7674, 0.9365, 0.7135], ["Hf", 0.6394, 0.9977, 0.6879], ["O", 0.4507, 0.2809, 0.7167], ["Hf", 0.6443, 0.4579, 0.9305], ["O", 0.8341, 0.3933, 0.8002], ["La", 0.6419, 0.3964, 0.6821], ["O", 0.0046, 0.8186, 0.9104], ["La", 0.5247, 0.4892, 0.7517], ["O", 0.068, 0.1048, 0.9078], ["Hf", 0.6135, 0.3144, 0.8082], ["O", 0.2039, 0.3243, 0.8578], ["O", 0.1814, 0.4882, 0.8064], ["La", 0.5647, 0.7964, 0.92], ["O", 0.3515, 0.6769, 0.9638], ["O", 0.3691, 0.2052, 0.8344], ["Hf", 0.1096, 0.1536, 0.7623], ["O", 0.09, 0.2009, 0.807], ["O", 0.115, 0.6467, 0.7461], ["Hf", 0.2457, 0.5535, 0.7608], ["O", 0.8251, 0.1824, 0.9653], ["O", 0.7604, 0.7845, 0.8168], ["O", 0.1303, 0.8219, 0.7972], ["O", 0.666, 0.3214, 0.9636], ["Hf", 0.6507, 0.1526, 0.9342], ["Hf", 0.4625, 0.096, 0.8755], ["Hf", 0.4547, 0.6267, 0.6861], ["O", 0.9952, 0.8309, 0.7111], ["O", 0.5485, 0.2542, 0.9114], ["O", 0.2835, 0.5223, 0.7151], ["O", 0.7062, 0.8254, 0.8757], ["O", 0.1639, 0.312, 0.6579], ["O", 0.4932, 0.9846, 0.656], ["Hf", 0.6291, 0.6382, 0.8526], ["O", 0.2851, 0.9452, 0.7237], ["Hf", 0.882, 0.4734, 0.7545], ["Hf", 0.9614, 0.303, 0.8057], ["N", 0.2723, 0.0432, 0.8968], ["O", 0.8139, 0.6542, 0.6571], ["Hf", 0.0891, 0.8499, 0.7528], ["O", 0.3113, 0.1541, 0.9618], ["O", 0.5126, 0.4299, 0.8013], ["O", 0.155, 0.67, 0.9084], ["O", 0.9572, 0.3511, 0.85], ["Hf", 0.8346, 0.4444, 0.8634], ["Hf", 0.3075, 0.365, 0.8172], ["O", 0.1582, 0.3456, 0.9629], ["O", 0.6106, 0.1136, 0.7194], ["Hf", 0.1992, 0.5358, 0.9354], ["La", 0.2035, 0.0926, 0.6878], ["O", 0.84, 0.4391, 0.7114], ["O", 0.9981, 0.3592, 0.7588], ["N", 0.8069, 0.1612, 0.6611], ["O", 0.3244, 0.9191, 0.8488], ["O", 0.0015, 0.0271, 0.9632], ["O", 0.5116, 0.4911, 0.9607], ["O", 0.0903, 0.1802, 0.7189], ["O", 0.7962, 0.1132, 0.9102], ["La", 0.2127, 0.7365, 0.6915], ["La", 0.0035, 0.3206, 0.6932], ["O", 0.0285, 0.9039, 0.8455], ["O", 0.9743, 0.9735, 0.6578], ["O", 0.1457, 0.8337, 0.9624], ["O", 0.4964, 0.498, 0.6554], ["O", 0.023, 0.5191, 0.9634], ["Hf", 0.1523, 0.0011, 0.9351], ["N", 0.7481, 0.5432, 0.8384], ["O", 0.655, 0.8184, 0.6578], ["N", 0.2459, 0.0791, 0.7663]]}, "definitions": "The barrier for holes is the channel's valence edge less the insulator's, and that for electrons is the insulator's conduction edge less the channel's. By our own rule, the glass's valence edge passes over one filled level for every 20 anions, which in oxides usually puts it 0.2 to 0.7 eV under the highest, and with nitrogen can put it further. Its conduction edge passes over up to as many empty levels that are spread over fewer than ten atoms.", "run_times": ["r²SCAN and HSE06 on the channel's crystal (8 atoms): 8 s on 16 vCPUs (Intel Xeon).", "melt, quench and vibrations of the glass with PET-MAD, 6 runs (94 atoms): 1,290 to 2,328 s each on 4 vCPUs (AMD EPYC, Intel Xeon).", "r²SCAN relaxation of the glass in the DFT code, 6 runs (94 atoms): 141 to 1,200 s each on 16 vCPUs (AMD EPYC, Intel Xeon).", "levels of the glass in the DFT code, once with HSE06 and twice with dielectric-dependent PBE0, 6 runs (94 atoms): 397 to 1,052 s each on 16 vCPUs (AMD EPYC, Intel Xeon).", "melt and quench of the insulator on the channel with PET-MAD, 10 runs (271 atoms): 1,220 to 4,034 s each on 16 vCPUs (AMD EPYC).", "r²SCAN relaxation of the stack in the DFT code, 10 runs (367 atoms): 271 to 783 s each on 16 vCPUs (AMD EPYC, Intel Xeon)."]}